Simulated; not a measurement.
{"film": "amorphous In–Ga–Zn oxide (In:Ga:Zn = 10:1:1)", "defect": "one added H", "method": "Plane-wave PAW DFT in VASP 6.6.1, with the potentials In_d, Ga_d_GW, Zn, O and H, at 450 eV, in a periodic amorphous cell of about 72 metal atoms, made self-consistent at the one k-point (¼, ¼, ¼). Each run begins with a rough one in PBEsol, which in a charged cell gives a BRMIX warning, as it starts from neutral atoms. Every run is a single point at a structure that r²SCAN relaxed in our DFT code, in a cell that a learned potential had quenched. A defect's structure is a minimum from a search about one site. It needn't be the lowest there, nor its charge the stable one. The cell has one defect for about 100 O, and a uniform background cancels any charge. Its O are matched to the perfect film's by the least movement, which also names any vacant site, and a distance from the defect is from the nearest of that site and its H. r²SCAN and LAK are meta-GGAs, and HSE06 is a screened hybrid. A quadrupole coupling, as NMR sees it, is C_Q = eQV_zz/h, where V_zz is the largest principal value in size of the electric field gradient at the nucleus, with the atoms at rest and no spin. η is that tensor's asymmetry, from 0 to 1, and near 1 the sign of C_Q means little. Q is 2.85783 for ²H, −25.58 for ¹⁷O, 772 for ¹¹⁵In, 107 for ⁷¹Ga and 122 for ⁶⁷Zn, in mb (Pyykkö, Mol. Phys. 116, 1328, 2018), the last good to 8%. The cores are frozen, so their polarisation is left out. The atoms described are any H, any hydroxyl's O, the nearest metal to any H on metal and, where electrons are trapped, the nearby metal or pair of metals whose spheres gain most s electrons in r²SCAN. Beside an H, those must also match the metals that hold the electrons in our DFT code. If that leaves no O or no metal, the most changed one is added, which is that within 4 Å whose 1s level the defect moves most, up or down. In, Ga and Zn count as bonded to O within 2.65, 2.35 and 2.5 Å, and to H within 2.45, 2.2 and 2.25, and H to O within 1.3.", "film's_making": "The film is modelled by 7 cubic, periodic and stoichiometric cells of 177 atoms, with no surface and no hydrogen of their own. A learned potential cooled each from a melt, at 30 K/ps from 1,900 to 700 K, at no pressure. Most compositions were cooled more slowly, but those like this one then tend to crystallise. 1 more of this film's cells was dropped for beginning to crystallise. r²SCAN relaxed the cells to zero pressure, though a cube keeps a shear stress of about 1 GPa, and aged them: it put a vacancy (neutral, and +2) or a proton at each O, or a hydride beside each metal atom, relaxed, undid that and relaxed again, and kept any form that was over 0.04 eV lower with no O–O or metal–metal bond. A wider search can still find lower ones. A sputtered or ALD film isn't made so, and its structure may differ.", "known_errors": "Against PySCF's r²SCAN with all electrons in 11 small molecules, the gradients at In, Ga and Zn were on average 10 to 12% too small with the usual potentials, and 2 to 4% with semicore ones, which free the next s and p shells. With either they were about 4% too small at O, and 3% too large at H. In four cells of amorphous InGaZnO₄, semicore potentials raised In's by 10%, Ga's by 9% and Zn's by 4%. No value here is corrected for that. In five defects' cells with the usual potentials, a cutoff of 600 eV or four k-points moved an element's in r²SCAN by under 1% on average. No larger cell was tried, and no second code has repeated a film.", "lab_check": "Against seven measured couplings of Zn, Ga and O in crystalline oxides and hydroxides, r²SCAN's median miss was 20%, which misses our bar of 15%, LAK's 20% and HSE06's 18%. r²SCAN's were 20 to 26% too small at three Ga, 43% at the one Zn, and up to 17% too large at three O. With semicore potentials, which we tried afterwards, its median miss was 18%. We found none at In or H, or in a film.", "series": "Quadrupole couplings: added H atoms in amorphous In–Ga–Zn oxide (In:Ga:Zn = 10:1:1)", "cell": {"name": "cell 7, site 153", "atoms_with_no_defect": "In60 Ga6 Zn6 O105", "side_Å": 13.43, "film's_density_g/cm³": 6.57}, "charge": "−1", "hydrogen_is": "H on metal", "atoms_within_4_Å_of_the_defect_or_described_below,_by_their_numbers_in_this_cell,_xyz_in_Å": "H 177: 0.00 0.00 0.00; In 29: -0.58 -1.70 0.32; Zn 69: 1.82 0.62 -0.98; O 100: 0.01 -1.94 -1.74; O 171: 2.52 -0.16 0.79; O 93: -0.26 0.02 2.70; In 19: -0.38 2.74 -0.11; O 115: 0.65 1.94 -1.87; O 101: -2.02 1.76 -0.84; O 176: 1.07 2.53 1.45; O 156: -2.49 -1.36 1.33; In 36: -1.20 1.18 -2.69; O 76: 0.78 -2.48 1.87; In 13: 1.79 0.88 2.55; O 153: 2.64 -0.80 -2.03; Ga 64: 1.79 -2.38 -1.98; In 35: -2.29 0.24 2.84; O 172: -2.10 -0.59 -3.08; Zn 66: -3.71 1.37 -0.09; In 43: 2.90 -2.07 1.73; O 110: -0.89 -3.86 0.20", "about_this_form": ["A wider search in r²SCAN has since found a lower form at this site and charge.", "This form came from a search for H on metal, which usually isn't the lowest at this charge: in r²SCAN a hydroxyl beside a metal–metal bond is often lower.", "The film doesn't go back once this defect is undone, so its changes include a lasting rearrangement."], "nuclei": [{"nucleus": "²H of atom 177", "is": "an H on metal", "neighbours_(and_how_many_O_each_metal_has)": "In at 1.82 Å (4 O), Zn at 2.16 Å (4 O); nearest O at 2.61 and 2.64 Å", "C_Q_MHz": {"r²SCAN": 0.048, "LAK": 0.05, "HSE06": 0.049}, "η": {"r²SCAN": 0.15, "LAK": 0.15, "HSE06": 0.17}}, {"nucleus": "¹⁷O of atom 93", "is": "the most changed O within 4 Å", "neighbours_(and_how_many_O_each_metal_has)": "In at 2.05 Å (5 O), In at 2.15 Å (6 O), In at 2.22 Å (6 O)", "from_the_defect_Å": 2.71, "in_the_perfect_film": "In at 2.11 Å (5 O), In at 2.30 Å (6 O), In at 2.31 Å (5 O), In at 2.35 Å (6 O)", "moved_from_there_Å": 0.38, "in_the_perfect_film_in_r²SCAN": {"C_Q_MHz": -2.42, "η": 0.96}, "C_Q_MHz": {"r²SCAN": 5.19, "LAK": 4.88, "HSE06": 5.44}, "η": {"r²SCAN": 0.82, "LAK": 0.82, "HSE06": 0.82}}, {"nucleus": "¹¹⁵In of atom 29", "is": "the nearest metal to an H on metal", "neighbours": "O at 2.16, 2.19, 2.19 and 2.20 Å; H at 1.82 Å; nearest metal Ga at 3.37 Å", "from_the_defect_Å": 1.82, "in_the_perfect_film": "O at 2.07, 2.15, 2.17, 2.21 and 2.31 Å; nearest metal Zn at 3.35 Å", "moved_from_there_Å": 0.34, "in_the_perfect_film_in_r²SCAN": {"C_Q_MHz": -169, "η": 0.55}, "C_Q_MHz": {"r²SCAN": -265, "LAK": -264, "HSE06": -278}, "η": {"r²SCAN": 0.91, "LAK": 0.88, "HSE06": 0.9}}], "other_atoms_within_4_Å": {"columns": "the atom (and its neighbours), its distance from the defect in Å, C_Q in MHz in the perfect film in r²SCAN, the same here in r²SCAN, LAK and HSE06, and η here in r²SCAN", "rows": ["Zn 69 (4 O and 1 H, was 4 O) 2.16 -18.5 -17.7 -17.9 -18.4 0.41", "O 100 (In2Ga) 2.61 -4.15 5.07 4.77 5.27 0.02", "O 171 (In3Zn) 2.64 -1.44 1.84 1.79 1.93 0.88", "In 19 (5 O) 2.76 280 279 276 296 0.96", "O 115 (In3Zn) 2.77 2.10 2.46 2.29 2.56 0.61", "O 101 (In2Zn) 2.80 4.18 4.98 4.53 5.24 0.41", "O 176 (In4) 3.11 1.80 1.47 1.38 1.55 0.54", "O 156 (In3Zn) 3.13 2.52 2.77 2.58 2.97 0.34", "In 36 (5 O) 3.17 271 241 239 254 0.40", "O 76 (In4) 3.20 -1.19 1.16 1.19 1.12 0.07", "In 13 (6 O) 3.24 228 211 208 220 0.33", "O 153 (InGaZn) 3.42 -4.38 4.81 4.40 5.05 0.74", "Ga 64 (4 O, was 5 O) 3.58 16.0 21.5 21.5 22.3 0.26", "In 35 (5 O) 3.65 324 324 319 340 0.69", "O 172 (In3) 3.77 3.57 4.35 3.90 4.66 0.27", "Zn 66 (4 O) 3.96 13.7 14.6 15.0 15.1 0.82", "In 43 (6 O) 3.96 247 268 264 282 0.50", "O 110 (In4) 3.97 -2.08 -2.23 -2.07 -2.36 0.57"]}, "run_times": ["r²SCAN ground state, with core levels and field gradients, in VASP, 2 runs (177 to 178 atoms): 959 to 1,056 s each on 16 vCPUs (AMD EPYC).", "LAK ground state, with core levels and field gradients, in VASP (178 atoms): 962 s on 16 vCPUs (AMD EPYC).", "HSE06 ground state, with core levels and field gradients, in VASP (178 atoms): 3,407 s on 16 vCPUs (AMD EPYC)."]}